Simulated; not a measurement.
{"material": "amorphous Hf₀.₉Zr₀.₁O₂ on Si", "family": "amorphous insulators on silicon, germanium and other cubic channels", "design": {"channel": "Si", "host": "Hf", "guest": "Zr", "share": 0.1, "nitrogen": 0}, "what": "one cell of amorphous Hf₀.₉Zr₀.₁O₂", "formula": "Hf30Zr3O66", "method": "Quenched from the melt with the learned potential PET-MAD, which also gave the vibrations, and relaxed with its cell in r²SCAN (our DFT code). The gap with vibrations is from one snapshot, so its difference from the gap at rest is noisy. A gap is at Γ. It passes over one filled level for every 20 anions, and up to as many empty ones that are spread over fewer than ten atoms. The optical permittivity is from r²SCAN in VASP.", "check_against_measurements": {"summary": "This method failed its check, against internal photoemission from one group on 12 channels and photoemission from seven groups on silicon. Between channels, a change in the insulator's conduction edge over the channel's valence edge was 0.68 eV off (root mean square), where 0.5 was allowed and predicting no change gives 0.70. A change of insulator was 0.69 eV off for electrons, against 0.64, and 0.87 for holes, against 0.92. Without silica, both were about twice as far off as predicting no change. Against internal photoemission, the conduction edges of insulators other than silica lay 0.5 eV too low on silicon, on average, and 0.5 eV too high on germanium. Barriers for holes were 0.7 eV too high on average, and Al₂O₃'s and HfO₂'s on silicon 0.9 to 2.3 eV too high. Nine of the alloy channels weren't compared, SiGe among them. The channel's gap, which the barrier for electrons subtracts, is unchecked, as are the density, the permittivity and the bonds.", "properties": {}}, "caveats": ["By our own rule, a cell is partly crystallised if its cations' strongest Bragg peak is over half a perfect crystal's. Glassy ones have 0.15 to 0.4 of it, and some lie between.", "The hybrid's gaps of these glasses can miss those of real films by about 2 eV either way. Silica's is 9.9 eV against a measured 8.9 (Afanas'ev and Stesmans, 2000)."], "quench_ps": 14.1, "partly_crystallised": false, "density_g_cm3": 8.722, "optical_permittivity_zz": 4.26, "gap_ev": {"r2scan": 4.559, "hse06": 5.656, "dielectric_dependent_pbe0": 6.276, "dielectric_dependent_pbe0_with_vibrations": 6.13}, "cations": {"Hf": {"anions_around": 6.4, "median_bond_angstrom": 2.102}, "Zr": {"anions_around": 6.0, "median_bond_angstrom": 2.092}}, "largest_force_left_ev_angstrom": 0.019, "structure_from_learned_potential": {"lattice_angstrom": [[10.855, 0.0, 0.0], [0.0, 10.855, 0.0], [0.0, 0.0, 10.855]], "sites_fractional": [["O", 0.7249, 0.1536, 0.1879], ["Hf", 0.2536, 0.4553, 0.6692], ["O", 0.0179, 0.4004, 0.1493], ["O", 0.668, 0.6705, 0.0995], ["Hf", 0.5599, 0.0447, 0.2005], ["Zr", 0.0544, 0.8607, 0.6991], ["O", 0.385, 0.3071, 0.7277], ["Hf", 0.5968, 0.6553, 0.2702], ["O", 0.0551, 0.7471, 0.8453], ["O", 0.9898, 0.0345, 0.6491], ["Hf", 0.4648, 0.3467, 0.3769], ["O", 0.4642, 0.9158, 0.2949], ["O", 0.4091, 0.076, 0.7776], ["O", 0.9053, 0.1508, 0.9629], ["O", 0.3828, 0.0511, 0.1164], ["Hf", 0.8036, 0.9858, 0.61], ["Hf", 0.1231, 0.4333, 0.9865], ["Hf", 0.7731, 0.4347, 0.5107], ["O", 0.8736, 0.9304, 0.4337], ["Hf", 0.5168, 0.1678, 0.6546], ["O", 0.6371, 0.3458, 0.4331], ["O", 0.2773, 0.6348, 0.5733], ["O", 0.3089, 0.2458, 0.3075], ["Hf", 0.8293, 0.0847, 0.3351], ["O", 0.4808, 0.339, 0.9861], ["O", 0.8616, 0.8419, 0.715], ["O", 0.159, 0.1889, 0.132], ["O", 0.3915, 0.4399, 0.517], ["O", 0.5182, 0.7657, 0.6687], ["O", 0.8429, 0.6083, 0.821], ["O", 0.7864, 0.0841, 0.7706], ["O", 0.9175, 0.6235, 0.0769], ["Hf", 0.8976, 0.5075, 0.2449], ["O", 0.6468, 0.0312, 0.3685], ["O", 0.4299, 0.7191, 0.1422], ["O", 0.2172, 0.9774, 0.3333], ["O", 0.9766, 0.6534, 0.3313], ["O", 0.9131, 0.3911, 0.3875], ["O", 0.8791, 0.3481, 0.6636], ["Zr", 0.6502, 0.2935, 0.0836], ["Hf", 0.3413, 0.2362, 0.0941], ["Hf", 0.2396, 0.1713, 0.7894], ["Hf", 0.1334, 0.318, 0.2752], ["O", 0.7007, 0.7954, 0.3233], ["O", 0.1458, 0.5156, 0.8159], ["O", 0.1254, 0.3047, 0.7031], ["Hf", 0.847, 0.7424, 0.4378], ["O", 0.6163, 0.0184, 0.6106], ["Hf", 0.3975, 0.8931, 0.7309], ["Hf", 0.2978, 0.8854, 0.207], ["O", 0.9169, 0.9073, 0.0081], ["O", 0.7051, 0.3964, 0.9167], ["O", 0.1715, 0.6104, 0.0582], ["O", 0.4676, 0.5034, 0.2651], ["O", 0.4005, 0.5401, 0.754], ["O", 0.6272, 0.9351, 0.0674], ["O", 0.1411, 0.0579, 0.8861], ["Hf", 0.2837, 0.0956, 0.4491], ["Hf", 0.7655, 0.9952, 0.9403], ["O", 0.5097, 0.2401, 0.2011], ["O", 0.2385, 0.2946, 0.9327], ["O", 0.4988, 0.7061, 0.4244], ["Hf", 0.7149, 0.7077, 0.7201], ["O", 0.6299, 0.5359, 0.6362], ["O", 0.2618, 0.4059, 0.1321], ["O", 0.1053, 0.2065, 0.4211], ["O", 0.71, 0.8092, 0.5566], ["Hf", 0.1393, 0.641, 0.4498], ["Zr", 0.5276, 0.4209, 0.8186], ["O", 0.0877, 0.5026, 0.5764], ["O", 0.398, 0.9598, 0.5348], ["O", 0.6778, 0.844, 0.8589], ["O", 0.4443, 0.1928, 0.4896], ["O", 0.2387, 0.7241, 0.3014], ["Hf", 0.9741, 0.5039, 0.7302], ["O", 0.6343, 0.2895, 0.7235], ["Hf", 0.0216, 0.202, 0.5811], ["O", 0.7528, 0.4417, 0.1412], ["Hf", 0.4635, 0.6099, 0.5784], ["O", 0.0331, 0.7673, 0.5379], ["O", 0.6714, 0.1645, 0.9533], ["O", 0.8484, 0.161, 0.5038], ["O", 0.1477, 0.8897, 0.0916], ["O", 0.8515, 0.6004, 0.5845], ["Hf", 0.5575, 0.8909, 0.4623], ["Hf", 0.3007, 0.581, 0.1978], ["Hf", 0.0405, 0.7541, 0.0189], ["Hf", 0.7655, 0.5612, 0.9848], ["O", 0.4039, 0.8343, 0.9032], ["Hf", 0.0431, 0.059, 0.0531], ["O", 0.7438, 0.5687, 0.3641], ["O", 0.963, 0.0739, 0.2195], ["O", 0.1877, 0.491, 0.3349], ["O", 0.9533, 0.3962, 0.893], ["O", 0.2323, 0.8588, 0.6962], ["Hf", 0.8117, 0.259, 0.838], ["O", 0.6054, 0.6148, 0.8797], ["Hf", 0.5496, 0.7747, 0.9844], ["O", 0.2043, 0.1129, 0.6112]]}, "structure_after_r2scan": {"lattice_angstrom": [[10.907, 0.022, -0.039], [0.022, 10.672, 0.165], [-0.039, 0.165, 10.935]], "sites_fractional": [["O", 0.7321, 0.1361, 0.1784], ["Hf", 0.2527, 0.4572, 0.6701], ["O", 0.0213, 0.403, 0.143], ["O", 0.6641, 0.6593, 0.0986], ["Hf", 0.5646, 0.0386, 0.2052], ["Zr", 0.0499, 0.8562, 0.6925], ["O", 0.3859, 0.3068, 0.7289], ["Hf", 0.5937, 0.6591, 0.2687], ["O", 0.0435, 0.764, 0.8561], ["O", 0.9882, 0.0327, 0.6437], ["Hf", 0.4616, 0.3437, 0.3778], ["O", 0.4616, 0.9201, 0.3056], ["O", 0.4051, 0.0687, 0.7811], ["O", 0.8978, 0.1542, 0.9689], ["O", 0.3897, 0.0506, 0.1171], ["Hf", 0.7996, 0.9912, 0.6072], ["Hf", 0.1268, 0.4376, 0.9822], ["Hf", 0.7752, 0.4293, 0.504], ["O", 0.8795, 0.9352, 0.4243], ["Hf", 0.5122, 0.1692, 0.6618], ["O", 0.633, 0.3457, 0.4355], ["O", 0.2757, 0.6315, 0.5653], ["O", 0.3094, 0.2415, 0.3039], ["Hf", 0.8353, 0.0949, 0.3362], ["O", 0.4884, 0.3422, 0.9868], ["O", 0.8592, 0.8384, 0.7067], ["O", 0.1721, 0.1843, 0.1197], ["O", 0.394, 0.4376, 0.5167], ["O", 0.5187, 0.7683, 0.6626], ["O", 0.842, 0.6051, 0.8159], ["O", 0.7934, 0.0778, 0.7727], ["O", 0.9148, 0.6268, 0.0747], ["Hf", 0.9009, 0.5057, 0.2406], ["O", 0.651, 0.0355, 0.3763], ["O", 0.4316, 0.7263, 0.1467], ["O", 0.2173, 0.9814, 0.3365], ["O", 0.9739, 0.6564, 0.3255], ["O", 0.9105, 0.3848, 0.3844], ["O", 0.8812, 0.3437, 0.6626], ["Zr", 0.6562, 0.2877, 0.079], ["Hf", 0.3516, 0.2412, 0.0941], ["Hf", 0.2401, 0.1706, 0.7951], ["Hf", 0.1238, 0.2926, 0.2628], ["O", 0.7012, 0.7993, 0.3145], ["O", 0.1434, 0.5244, 0.8096], ["O", 0.1259, 0.3045, 0.7081], ["Hf", 0.845, 0.743, 0.4315], ["O", 0.6131, 0.0194, 0.6185], ["Hf", 0.3904, 0.8859, 0.7301], ["Hf", 0.2984, 0.8906, 0.2115], ["O", 0.9128, 0.9144, 0.0337], ["O", 0.7099, 0.3943, 0.9143], ["O", 0.1711, 0.6154, 0.0563], ["O", 0.4635, 0.5042, 0.267], ["O", 0.3992, 0.543, 0.7518], ["O", 0.6224, 0.9296, 0.0677], ["O", 0.13, 0.0679, 0.8945], ["Hf", 0.2811, 0.0955, 0.4564], ["Hf", 0.7625, 0.993, 0.9473], ["O", 0.5193, 0.2369, 0.2031], ["O", 0.2461, 0.3014, 0.9289], ["O", 0.505, 0.7064, 0.4257], ["Hf", 0.7128, 0.7082, 0.7178], ["O", 0.6256, 0.5338, 0.6429], ["O", 0.2627, 0.4059, 0.128], ["O", 0.1158, 0.213, 0.433], ["O", 0.7117, 0.8131, 0.5498], ["Hf", 0.1358, 0.6345, 0.4427], ["Zr", 0.5328, 0.4257, 0.815], ["O", 0.0857, 0.4958, 0.5723], ["O", 0.392, 0.9548, 0.5402], ["O", 0.6835, 0.8399, 0.863], ["O", 0.4409, 0.1897, 0.4955], ["O", 0.238, 0.7242, 0.3009], ["Hf", 0.9734, 0.5024, 0.7258], ["O", 0.635, 0.2872, 0.7251], ["Hf", 0.0249, 0.206, 0.5847], ["O", 0.7615, 0.4324, 0.1368], ["Hf", 0.4624, 0.6077, 0.5761], ["O", 0.03, 0.7592, 0.5357], ["O", 0.6672, 0.1604, 0.947], ["O", 0.8465, 0.1662, 0.5036], ["O", 0.1455, 0.8987, 0.1001], ["O", 0.8461, 0.5959, 0.5787], ["Hf", 0.5536, 0.8939, 0.4701], ["Hf", 0.2957, 0.5781, 0.2001], ["Hf", 0.0402, 0.7606, 0.0272], ["Hf", 0.7676, 0.56, 0.9822], ["O", 0.4028, 0.8229, 0.9005], ["Hf", 0.0405, 0.0669, 0.0572], ["O", 0.7446, 0.5666, 0.3579], ["O", 0.9809, 0.1406, 0.233], ["O", 0.1791, 0.4862, 0.3276], ["O", 0.9581, 0.3944, 0.8887], ["O", 0.2266, 0.8428, 0.7024], ["Hf", 0.812, 0.2568, 0.8339], ["O", 0.6055, 0.6127, 0.8783], ["Hf", 0.549, 0.7715, 0.9855], ["O", 0.2039, 0.1081, 0.6213]]}, "run_times": ["r²SCAN and HSE06 on the channel's crystal in our DFT code (8 atoms): 26 s on 16 vCPUs (Intel Xeon).", "melt, quench and vibrations of the glass with PET-MAD, 6 runs (99 atoms): 1,699 to 2,197 s each on 4 vCPUs (AMD EPYC).", "r²SCAN relaxation of the glass in our DFT code, 6 runs (99 atoms): 256 to 1,039 s each on 16 vCPUs (AMD EPYC, Intel Xeon).", "levels of the glass in our DFT code, once with HSE06 and twice with dielectric-dependent PBE0, 6 runs (99 atoms): 452 to 1,726 s each on 16 vCPUs (AMD EPYC, Intel Xeon).", "melt and quench of the insulator on the channel with PET-MAD, 10 runs (215 atoms): 509 to 4,588 s each on 16 vCPUs (AMD EPYC, Intel Xeon).", "r²SCAN relaxation of the stack in our DFT code, 10 runs (215 atoms): 148 to 418 s each on 16 vCPUs (AMD EPYC, Intel Xeon)."]}